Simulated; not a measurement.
{"formula": "ZrCoSn", "space_group": "Pnma", "property": "magnetic ground state among collinear orders", "method": {"name": "r²SCAN", "program": "dft", "known_error": "On metals of V to Ni other than oxides and halides in our tests, it told rightly whether a magnet has a net moment or is an antiferromagnet in 82 of 96, made strong magnets' net moments 14% too large on average, and gave moments to 13 of 22 that have no magnetic order. Its competing phases and elements may have used any of our builds. Put on one zero, their energies agreed within 0.13 meV per atom in nine of ten, but about one magnetic run in fifty ended in another state."}, "notes": ["The moments are spins alone, and a site's is that within a sphere whose radius is about 0.4 of its atom's shortest bond.", "The values with spin–orbit coupling rest on a further run, with no atom moved and the spins started along c. All the others leave it out.", "r²SCAN puts the magnetic metals Cr, Fe and Co too low in energy beside many of their compounds, so one that has been made can seem unstable, most of all where that element is among its competing phases.", "Plain r²SCAN's moments in the antiferromagnetic metals that we tested were about right where the measured ones are large, but 1 to 2 μB too high where those are about 2 μB or less. Plain r²SCAN also gives moments, small or large, to many metals that have no magnetic order."], "caution": "Some of these results are doubtful; see the notes after them.", "values": {"magnetic_order": "antiferromagnetic", "kind_of_order_is_decided_in_this_method": true, "net_moment_μB_per_formula_unit": 0.0, "site_moments_μB": {"Zr": [0.07, -0.07], "Co": [0.93, -0.93]}, "with_spin_orbit": {"sizes_of_spin_moments_μB": {"Co": 0.92}}, "without_it_on_the_same_k_points": {"sizes_of_spin_moments_μB": {"Co": 0.93}}, "list_of_orders": [{"order": "the ground state's order (spins opposed in all of the Co–Co pairs at 4.09 Å, half at 4.15 Å, all at 4.19 Å and none at 6.19 Å)", "energy_meV_per_magnetic_atom": -14.3}, {"order": "spins opposed in all of the Co–Co pairs at 4.09 Å, half at 4.15 Å, all at 4.19 Å and all at 6.19 Å", "energy_meV_per_magnetic_atom": -13.3}, {"order": "spins opposed in all of the Co–Co pairs at 4.09 Å, all at 4.15 Å, none at 4.19 Å and all at 6.19 Å (0.7 μB on Co)", "energy_meV_per_magnetic_atom": -6.6}, {"order": "spins opposed in none of the Co–Co pairs at 4.09 Å, all at 4.15 Å, none at 4.19 Å and none at 6.19 Å (0.7 μB on Co)", "energy_meV_per_magnetic_atom": -6.4}, {"order": "no moments", "energy_meV_per_magnetic_atom": 0}]}, "structure": {"cell": {"a": 6.677, "b": 4.176, "c": 7.675}, "sites": [["Zr", "4c", 0.0107, 0.25, 0.1803], ["Co", "4c", 0.2538, 0.25, 0.9023], ["Sn", "4c", 0.1648, 0.25, 0.5779]], "relaxed_in": "r²SCAN", "starting_structure": "a calculated one from the Alexandria database"}, "ground_state": {"method": "r²SCAN", "program": "dft", "energy_above_hull_meV_per_atom": 85}, "notes_on_the_results": {"notes": ["By their coarse meshes of k-points, the list's energies can be several meV off.", "Another structure of this formula, a measured one (COD 1525309) in space group P-62m, lies 64 meV per atom below the crystal.", "Spins are opposed in all of the Co–Co pairs at 4.08 Å and in 3/4 at 4.17 Å. The spins form (011) layers 1.1 to 2.6 Å apart, two up and two down. Only some starts reach its moments, and DFT often gives such a metal moments that the real one lacks, so this one's may not be real.", "This is the lowest state found from 15 collinear starts. The list's distances and energies, per Co, are from rougher runs with fewer k-points, on the structure relaxed from parallel spins. With the two compared states relaxed and with the full k-points, this state lies 20 meV per Co below the state without moments. The list leaves out further states, from −3.7 up.", "In its magnetic order, a distortion strains the crystal by up to 0.3% and shifts atoms by up to 0.03 Å, which is averaged out in the structure that is given."]}}